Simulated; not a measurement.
{"formula": "Mn2TiS4", "space_group": "Imma", "property": "Bader charges", "method": {"name": "r²SCAN, with Bader's analysis of the density", "program": "our DFT code", "known_error": "In our tests on over 100 crystals, our DFT code's and VASP's mean charges of an element differed by 0.01 e in the median, and by about 0.3 e at most, in perchlorates, where our DFT code's match a calculation with all the electrons."}, "notes": ["Sites are numbered by element in the order of the structure's list, and are given only where an element's atoms differ by 0.05 e or more.", "A Bader charge is not an oxidation state: in a salt it's usually smaller, and in an alloy it also counts how the atoms share the space.", "Our own script averages the atoms' charges, and gives any maximum of the density on a bond between two like atoms of a non-metal or metalloid to those atoms.", "Electrons between the atoms, as in an electride, count as an atom's unless the density has a maximum there.", "The remaining notes are on the crystal's structure and ground state.", "Without a U, r²SCAN can turn an insulating sulfide or selenide with moments into a metal, as r²SCAN did GaV₄S₈ in our tests, though most such metals had no gap in HSE06 either.", "r²SCAN can give a metal moments that are too large, or that the real one lacks, and can choose the wrong order."], "structure": {"cell": {"a": 7.146, "b": 7.213, "c": 10.526}, "sites": [["Mn", "4a", 0, 0, 0], ["Mn", "4e", 0, 0.25, 0.6155], ["Ti", "4c", 0.25, 0.25, 0.25], ["S", "8h", 0, 0.0156, 0.248], ["S", "8i", 0.2353, 0.25, 0.018]], "relaxed_in": "r²SCAN", "starting_structure": "a calculated one from the Alexandria database"}, "values": {"mean_charges_e": {"Mn": 1.27, "Ti": 1.87, "S": -1.11}, "charges_of_unlike_sites_e": {"Mn1": 1.31, "Mn2": 1.24}, "mean_basin_volumes_Å3": {"Mn": 12.4, "Ti": 9.1, "S": 25.5}}, "ground_state": {"method": "r²SCAN", "program": "our DFT code", "energy_above_hull_meV_per_atom": 37, "magnetic_order": "ferrimagnetic"}, "run_times": {"this_property": ["Our DFT code, r²SCAN single point with Bader charges (14 atoms, 7×7×7 k-mesh, spin-polarised): 30 s on 16 vCPUs (AMD EPYC)."]}}